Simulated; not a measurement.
{"material": "amorphous SiO₂/largely crystalline HfO₂ with an oxide layer of 50% Lu and 50% P", "family": "dipole layers between amorphous silica and largely crystalline hafnia", "design": {"dopant": "P", "codopant": "Lu", "share": 50}, "added_cations_1e14_per_cm2": {"Lu": 3.63, "P": 3.63}, "method": "Learned potentials made this structure. NEP89 quenched the two films, and PET-MAD relaxed them, and then, with every mass set to 25 u, melted the middle of the stack at 5000 K, held it at 3200 K for 4.5 ps, cooled it to 1400 K in 9 ps and then to 100 K, and relaxed it. r²SCAN at 500 eV (PAW, Γ point, dipole correction) then relaxed it for up to 12 steps, towards 0.12 eV/Å. Atoms tagged 0 stayed where the potentials put them, and those tagged 2 moved as one body. The undoped stacks' and crystalline oxides' values were calculated beforehand in the DFT code, with the same PAW files. A threshold shift is the vacuum step of a blank, which is the same stack with a layer of HfO₂, less this stack's. In trials with P alone, no chain of bonds joined the silica to the hafnia in 3 of 16 cells. The shift of such a cell is that of two separate faces with the oxide between them, and not of a bonded gate stack.", "check_against_measurements": "This method missed its check: for six elements, differences between mean shifts were 0.32 V off, where 0.25 was allowed and predicting no change gives 0.44. That supports a large change's direction, and not its size. The other quantities are unchecked. No measured shift was compared for Lu. No measured shift was compared for P.", "limits": "There is no silicon channel, gate metal or fixed charge, and the layer was put at the interface by hand. The potentials have no explicit long-range electrostatics. PET-MAD's energies favour large dipoles more than r²SCAN's do, so it probably exaggerates differences between layers. The slab's free faces can set its gap. The melt's height is fixed by an assumed volume for each oxide, which the added thickness mostly repeats.", "note": "This is one small glass. Its step scatters from glass to glass by 0.6 to 1.2 V, depending on the layer, so only the mean of many is a prediction. A state's shares are as the DFT code divides it among the atoms, and another division would give other shares.", "zero_of_the_shifts": "The blank only adds HfO₂ to HfO₂, which should shift nothing, yet its vacuum step lies 0.26 ± 0.05 V from that of the stack with no layer, for an unknown cause. So the zero of these shifts is unsure by about that much, and those from the blank were mostly more negative than the measured ones.", "threshold_shift_of_all_cells_V": {"mean": -0.295, "standard_error": 0.094, "cells": 126, "mean_from_the_stack_with_no_layer": -0.034}, "r2SCAN": {"vacuum_step_hafnia_less_silica_eV": -1.151, "slab_gap_eV": 3.869, "highest_filled_state_shares": {"O": 0.88, "Si": 0.01, "Hf": 0.04, "P": 0.0, "Lu": 0.07}, "lowest_empty_state_shares": {"O": 0.46, "Si": 0.0, "Hf": 0.54, "P": 0.0, "Lu": 0.0}, "threshold_shift_V": -0.489, "largest_force_left_eV_per_angstrom": 0.058, "dopants": {"Lu": {"effective_coordination_number": 5.13, "oxygen_bond_angstrom": 2.203, "share_of_its_oxygens_on_Si": 0.23, "share_of_its_oxygens_on_Hf": 0.55}, "P": {"effective_coordination_number": 3.94, "oxygen_bond_angstrom": 1.536, "share_of_its_oxygens_on_Si": 0.06, "share_of_its_oxygens_on_Hf": 0.62}}, "Si_O_Si_bridges": 45, "oxygens_on_one_Si": 5, "O_O_bonds": 0}, "HSE06_on_that_structure": {"vacuum_step_hafnia_less_silica_eV": -1.287, "slab_gap_eV": 4.904}, "structure_from_the_learned_potentials": {"cell_angstrom": [10.5, 10.5, 30.0], "elements": "O O Si O Si O Si O O O O Si O Si O O Si O O O O O O Si O O O O Si O O O Si Si Si O O Si O O Si O Si O O Si Si O O Si O Si Si O Si Si O O O O O O O O O O O Si O O Si Si O O Hf Hf O O O Hf Hf O O O O Hf Hf O Hf O Hf Hf O O O O O O O Hf Hf O O O O O O O O O Hf Hf O O O Hf Hf O O Hf O Hf O O O O Hf O Hf Hf O Hf Hf O O O O O Hf O Hf O O O O O O P P Lu P P O O O O Lu O Lu O O O O O Lu O O O", "tags": "000011001110110101010000001100001000010110110011101011110100011001001010111221221112122122212111212211112111122112121222212221112221122212121221111111111111111111111111", "positions_angstrom": [[2.664, 7.051, 7.703], [5.564, 3.476, 8.175], [6.219, 0.589, 7.204], [2.446, 10.055, 9.114], [3.157, 5.84, 11.313], [6.976, 9.987, 10.636], [6.163, 3.412, 6.674], [1.375, 8.033, 5.67], [8.84, 10.214, 12.395], [7.701, 6.651, 10.557], [9.92, 7.118, 11.911], [8.824, 4.387, 7.492], [3.638, 5.609, 12.761], [5.49, 2.966, 11.674], [7.292, 1.156, 8.317], [1.571, 5.764, 10.993], [5.41, 6.345, 6.181], [3.909, 6.782, 10.224], [6.736, 7.254, 5.871], [10.404, 10.266, 10.161], [0.376, 8.959, 7.922], [8.032, 5.595, 8.172], [9.531, 3.603, 8.732], [0.558, 3.048, 8.754], [3.46, 4.846, 8.753], [6.916, 9.828, 6.47], [7.037, 2.296, 16.259], [5.871, 1.775, 10.6], [0.179, 8.973, 6.323], [4.008, 6.889, 5.486], [3.392, 2.081, 8.775], [5.607, 4.732, 5.857], [0.557, 3.03, 11.91], [7.649, 8.38, 6.662], [3.836, 6.4, 8.63], [9.908, 4.815, 6.352], [5.872, 1.86, 6.208], [9.656, 0.594, 11.332], [5.21, 6.528, 7.779], [1.346, 8.183, 10.339], [8.178, 4.09, 12.78], [7.77, 8.082, 8.272], [8.301, 6.897, 12.055], [9.996, 6.699, 9.358], [9.162, 8.438, 6.024], [3.307, 0.58, 8.152], [8.377, 6.826, 9.113], [0.23, 1.452, 12.156], [9.616, 3.803, 12.109], [0.934, 4.253, 6.246], [1.642, 3.492, 12.969], [4.21, 3.451, 9.038], [7.157, 0.986, 9.976], [6.23, 10.214, 13.297], [0.99, 9.412, 9.35], [7.292, 9.694, 12.249], [0.987, 2.714, 5.624], [4.441, 3.805, 10.654], [1.383, 4.032, 7.775], [1.86, 5.415, 5.613], [4.829, 0.07, 7.9], [1.014, 3.077, 10.305], [8.571, 1.541, 10.555], [2.594, 0.757, 6.697], [7.766, 3.491, 6.692], [6.926, 3.711, 11.848], [0.278, 0.039, 5.817], [2.464, 6.873, 6.083], [7.449, 8.113, 12.618], [0.528, 1.597, 8.006], [0.433, 6.91, 10.671], [1.073, 1.298, 6.476], [2.045, 5.377, 18.388], [1.279, 8.052, 15.376], [5.833, 5.931, 16.717], [2.486, 8.727, 24.093], [1.016, 8.73, 22.699], [9.742, 8.942, 17.088], [8.987, 8.738, 22.492], [2.488, 1.725, 24.092], [5.843, 8.554, 19.628], [9.297, 1.308, 19.856], [7.995, 5.86, 19.643], [1.341, 10.478, 24.513], [9.002, 8.123, 19.72], [2.488, 5.223, 24.09], [10.404, 3.476, 22.977], [7.534, 3.521, 20.765], [7.741, 5.229, 24.077], [3.786, 6.976, 24.463], [5.15, 6.978, 22.987], [4.317, 1.845, 20.154], [3.784, 10.476, 24.468], [1.255, 8.943, 18.849], [10.368, 6.288, 20.566], [0.406, 10.262, 20.85], [8.987, 1.728, 22.495], [6.224, 1.906, 19.104], [1.019, 5.226, 22.694], [5.148, 10.477, 22.99], [6.24, 5.027, 20.225], [5.151, 4.741, 18.543], [3.902, 9.01, 19.404], [7.387, 9.979, 19.103], [3.733, 8.731, 22.507], [6.04, 7.394, 18.125], [5.602, 6.936, 20.835], [3.796, 1.832, 18.133], [0.288, 3.553, 20.872], [6.263, 8.728, 22.694], [5.152, 3.476, 22.986], [6.721, 0.75, 17.559], [2.213, 3.14, 16.12], [6.265, 1.726, 22.7], [5.787, 7.193, 15.31], [10.406, 6.978, 22.976], [9.67, 9.914, 19.055], [9.038, 6.981, 24.445], [6.595, 10.475, 24.512], [7.74, 8.729, 24.078], [8.991, 5.229, 22.492], [2.226, 8.906, 20.691], [1.34, 3.478, 24.514], [9.036, 10.48, 24.455], [3.737, 1.724, 22.506], [2.705, 0.533, 20.176], [0.934, 1.755, 20.186], [5.476, 0.242, 20.894], [7.742, 1.726, 24.083], [10.402, 10.48, 22.98], [3.785, 3.473, 24.462], [3.3, 3.874, 17.662], [7.51, 1.651, 20.707], [6.265, 5.229, 22.692], [6.596, 3.481, 24.508], [1.343, 6.975, 24.508], [5.065, 10.288, 17.059], [9.035, 3.479, 24.448], [3.036, 10.381, 18.002], [3.737, 5.223, 22.506], [1.668, 5.101, 20.422], [1.019, 1.728, 22.698], [6.597, 6.979, 24.506], [2.568, 3.247, 19.862], [2.063, 10.456, 16.098], [7.576, 9.782, 15.964], [4.218, 4.823, 16.095], [7.995, 3.403, 15.783], [9.065, 10.051, 16.24], [3.335, 3.929, 14.119], [2.454, 8.999, 15.563], [9.292, 6.624, 19.492], [4.992, 3.534, 20.954], [2.314, 6.971, 20.785], [3.462, 9.135, 14.462], [9.432, 3.185, 16.212], [1.167, 7.288, 17.446], [7.438, 4.752, 16.251], [5.57, 9.198, 15.01], [7.967, 3.334, 14.216], [9.914, 0.159, 15.166], [4.736, 2.797, 13.061], [1.007, 1.132, 18.268], [8.952, 0.662, 17.387], [0.563, 1.778, 16.247], [8.082, 5.673, 13.063], [3.099, 8.466, 16.91], [9.893, 6.359, 18.126]]}, "structure_after_r2SCAN": {"cell_angstrom": [10.5, 10.5, 30.0], "elements": "O O Si O Si O Si O O O O Si O Si O O Si O O O O O O Si O O O O Si O O O Si Si Si O O Si O O Si O Si O O Si Si O O Si O Si Si O Si Si O O O O O O O O O O O Si O O Si Si O O Hf Hf O O O Hf Hf O O O O Hf Hf O Hf O Hf Hf O O O O O O O Hf Hf O O O O O O O O O Hf Hf O O O Hf Hf O O Hf O Hf O O O O Hf O Hf Hf O Hf Hf O O O O O Hf O Hf O O O O O O P P Lu P P O O O O Lu O Lu O O O O O Lu O O O", "tags": "000011001110110101010000001100001000010110110011101011110100011001001010111221221112122122212111212211112111122112121222212221112221122212121221111111111111111111111111", "positions_angstrom": [[2.664, 7.051, 7.703], [5.564, 3.476, 8.175], [6.219, 0.589, 7.204], [2.446, 10.055, 9.114], [3.091, 6.046, 11.339], [7.084, 9.908, 10.52], [6.163, 3.412, 6.674], [1.375, 8.033, 5.67], [8.958, 10.09, 12.273], [7.642, 6.688, 10.553], [9.836, 7.181, 11.94], [8.824, 4.387, 7.492], [3.685, 5.69, 12.707], [5.601, 2.923, 11.554], [7.292, 1.156, 8.317], [1.523, 5.865, 11.042], [5.41, 6.345, 6.181], [3.869, 6.874, 10.196], [6.736, 7.254, 5.871], [10.457, 10.412, 10.086], [0.376, 8.959, 7.922], [8.032, 5.595, 8.172], [9.531, 3.603, 8.732], [0.558, 3.048, 8.754], [3.46, 4.846, 8.753], [6.916, 9.828, 6.47], [7.447, 2.0, 15.874], [5.888, 1.657, 10.564], [0.179, 8.973, 6.323], [4.008, 6.889, 5.486], [3.392, 2.081, 8.775], [5.607, 4.732, 5.857], [0.607, 3.083, 11.831], [7.649, 8.38, 6.662], [3.836, 6.4, 8.63], [9.908, 4.815, 6.352], [5.872, 1.86, 6.208], [9.697, 0.628, 11.305], [5.21, 6.528, 7.779], [1.26, 8.259, 10.39], [8.261, 4.073, 12.526], [7.77, 8.082, 8.272], [8.229, 6.895, 12.058], [9.959, 6.714, 9.39], [9.162, 8.438, 6.024], [3.307, 0.58, 8.152], [8.348, 6.828, 9.118], [0.184, 1.544, 12.177], [9.726, 3.969, 11.859], [0.934, 4.253, 6.246], [1.705, 3.515, 12.874], [4.21, 3.451, 9.038], [7.195, 0.943, 9.944], [6.376, 10.357, 13.155], [0.983, 9.452, 9.337], [7.378, 9.709, 12.137], [0.987, 2.714, 5.624], [4.508, 3.73, 10.617], [1.383, 4.032, 7.775], [1.86, 5.415, 5.613], [4.829, 0.07, 7.9], [1.104, 3.052, 10.259], [8.56, 1.55, 10.584], [2.594, 0.757, 6.697], [7.766, 3.491, 6.692], [7.025, 3.715, 11.574], [0.278, 0.039, 5.817], [2.464, 6.873, 6.083], [7.376, 8.128, 12.64], [0.528, 1.597, 8.006], [0.357, 6.979, 10.711], [1.073, 1.298, 6.476], [2.443, 5.091, 17.921], [1.681, 7.753, 14.801], [6.21, 5.656, 16.31], [2.932, 8.374, 23.545], [1.461, 8.377, 22.151], [10.178, 8.581, 16.565], [9.432, 8.385, 21.944], [2.933, 1.372, 23.544], [6.251, 8.272, 19.173], [9.762, 1.005, 19.291], [8.398, 5.547, 19.056], [1.786, 10.126, 23.965], [9.483, 7.767, 19.162], [2.932, 4.87, 23.542], [10.849, 3.124, 22.429], [8.028, 3.205, 20.218], [8.186, 4.876, 23.529], [4.23, 6.623, 23.914], [5.595, 6.625, 22.439], [4.768, 1.48, 19.625], [4.229, 10.123, 23.92], [1.693, 8.592, 18.3], [10.782, 5.888, 19.978], [0.823, 9.92, 20.304], [9.432, 1.375, 21.947], [6.659, 1.539, 18.602], [1.464, 4.873, 22.146], [5.593, 10.124, 22.441], [6.693, 4.695, 19.731], [5.564, 4.422, 18.096], [4.304, 8.656, 18.865], [7.868, 9.665, 18.627], [4.178, 8.378, 21.959], [6.463, 7.161, 17.636], [6.033, 6.604, 20.313], [4.218, 1.49, 17.625], [0.738, 3.196, 20.346], [6.708, 8.376, 22.145], [5.596, 3.124, 22.438], [7.175, 0.392, 17.065], [2.56, 2.864, 15.753], [6.71, 1.373, 22.152], [6.126, 6.82, 14.846], [10.851, 6.625, 22.427], [10.117, 9.573, 18.516], [9.483, 6.628, 23.897], [7.04, 10.122, 23.963], [8.185, 8.376, 23.53], [9.436, 4.877, 21.944], [2.651, 8.558, 20.143], [1.785, 3.125, 23.965], [9.481, 10.127, 23.907], [4.182, 1.371, 21.958], [3.127, 0.192, 19.648], [1.367, 1.411, 19.639], [5.875, -0.174, 20.347], [8.187, 1.374, 23.535], [10.847, 10.127, 22.432], [4.23, 3.12, 23.914], [3.696, 3.568, 17.268], [8.002, 1.348, 20.166], [6.71, 4.876, 22.144], [7.041, 3.128, 23.96], [1.788, 6.622, 23.96], [5.505, 9.947, 16.596], [9.48, 3.126, 23.9], [3.454, 10.051, 17.464], [4.182, 4.871, 21.958], [2.092, 4.774, 19.92], [1.464, 1.376, 22.15], [7.042, 6.626, 23.958], [3.027, 2.929, 19.342], [2.496, 10.15, 15.544], [8.02, 9.404, 15.446], [4.501, 4.662, 15.75], [8.359, 3.131, 15.388], [9.504, 9.683, 15.707], [3.499, 3.871, 13.925], [2.858, 8.693, 14.993], [9.722, 6.267, 18.907], [5.481, 3.152, 20.424], [2.716, 6.635, 20.308], [3.851, 8.81, 13.88], [9.822, 2.89, 15.702], [1.568, 6.964, 16.873], [7.834, 4.463, 15.919], [5.932, 8.851, 14.606], [8.194, 3.112, 13.834], [10.361, -0.224, 14.637], [4.959, 2.761, 12.989], [1.432, 0.762, 17.726], [9.403, 0.313, 16.836], [0.942, 1.45, 15.716], [8.05, 5.607, 12.986], [3.521, 8.152, 16.33], [10.302, 6.001, 17.536]]}, "run_times": ["melt and quench of 2 cells with the learned potential PET-MAD, 64 runs (168 atoms): 2,691 to 5,800 s each on 4 vCPUs (AMD EPYC, Intel Xeon).", "r²SCAN relaxation, 128 runs (168 atoms): 142 to 1,393 s each on 16 vCPUs (AMD EPYC, Intel Xeon).", "HSE06 single point, 4 runs (168 atoms): 432 to 876 s each on 16 vCPUs (AMD EPYC, Intel Xeon)."]}